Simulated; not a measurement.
{"formula": "TaRuSb", "space_group": "F-43m", "property": "lattice thermal conductivity", "of": {"temperature_K": 600}, "method": {"name": "the phonons' Boltzmann equation with three-phonon, four-phonon and isotope scattering, and wave-like tunnelling between branches, on forces from r²SCAN", "program": "The DFT code, phono3py 4.13 and FourPhonon 1.3, with our own scripts for the force constants", "known_error": "In our test of r²SCAN near 300 K on 44 crystals that are bonded in three dimensions, it lay typically 13% above single crystals' measured values and 50% above polycrystals', and one in ten was off by a factor of 2."}, "notes": ["The crystal is taken as perfectly ordered, and any mixing of its elements on one kind of site, as in a solid solution, would usually lower the conductivity, and greatly if their masses differ widely.", "The conductivity is a mean over directions, for the perfect lattice as it is at 0 K, whether or not that survives to this temperature.", "The force constants were fitted to the forces in 78 randomly displaced supercells, with Born charges found by perturbation theory with r²SCAN.", "The strongest bonds set the cubic forces' share, which says little of a loosely held atom.", "The carriers' medians are weighted by the heat that each mode carries, and that of the free path needn't be the product of the other two. These medians follow whichever modes still carry the heat, so more scattering can raise them.", "Branches are counted from the lowest at each wavevector.", "The phonons' mesh has 4,913 wavevectors, and a listed mode's share of the heat is that of all its equivalent wavevectors together. The modes nearest Γ also stand for the longer waves that the mesh misses, so their shares, and those of the lowest frequencies, depend on the mesh.", "Tunnelling between branches is in the conductivity, and is left out of the shares of the heat and of the medians.", "The grains' walls are taken to scatter every phonon.", "Wavevectors q are in the reciprocal axes of the conventional cell.", "The values leave out spin–orbit coupling."], "caution": "The crystal's structure or ground state is in some doubt; see the notes after the results.", "values": {"conductivity_W_per_m_K": 11, "isotopically_pure_conductivity_W_per_m_K": 11, "conductivity_in_100_nm_grains_W_per_m_K": 7.2, "frequency_below_which_heat_is_carried_in_100_nm_grains_cm-1": {"50%": 93, "90%": 165}, "percent_of_heat_by_the_lowest_three_branches_in_100_nm_grains": 80, "lattice_thermal_diffusivity_mm2_per_s": 5.2, "isochoric_heat_capacity_MJ_per_m3_K": 2.1, "heat_carriers": {"median_free_path_nm": 26, "median_speed_km_per_s": 2.5, "median_lifetime_ps": 9.5, "percent_of_heat_capacity_that_carries_half_the_heat": 3.2}, "frequency_below_which_heat_is_carried_cm-1": {"50%": 77, "90%": 156}, "percent_of_heat_by_frequency_cm-1": {"0 to 20": 7, "20 to 40": 18, "40 to 60": 14, "60 to 80": 13, "80 to 100": 16, "100 to 120": 10, "120 to 140": 7, "140 to 160": 6, "160 to 180": 4, "over 180": 5}, "percent_of_heat_by_branch": {"1": 25, "2": 30, "3": 31, "4": 5, "5": 3, "6": 4, "7 to 9": 2}, "modes_that_carry_the_most_heat": [{"branch": 3, "at": "q = (1/17, 1/17, 1/17)", "equivalent_wavevectors": 8, "frequency_cm-1": 28, "speed_km_per_s": 5.1, "lifetime_ps": 95, "percent_of_heat": 4.8}, {"branch": 3, "at": "q = (2/17, 0, 0)", "equivalent_wavevectors": 6, "frequency_cm-1": 32, "speed_km_per_s": 5.0, "lifetime_ps": 92, "percent_of_heat": 3.2}, {"branch": 1, "at": "q = (1/17, 1/17, 1/17)", "equivalent_wavevectors": 8, "frequency_cm-1": 14, "speed_km_per_s": 2.6, "lifetime_ps": 170, "percent_of_heat": 2.2}, {"branch": 2, "at": "q = (1/17, 1/17, 1/17)", "equivalent_wavevectors": 8, "frequency_cm-1": 14, "speed_km_per_s": 2.6, "lifetime_ps": 170, "percent_of_heat": 2.2}, {"branch": 3, "at": "q = (3/17, 1/17, 1/17)", "equivalent_wavevectors": 24, "frequency_cm-1": 53, "speed_km_per_s": 4.9, "lifetime_ps": 20, "percent_of_heat": 2.0}, {"branch": 3, "at": "q = (2/17, 2/17, 0)", "equivalent_wavevectors": 12, "frequency_cm-1": 45, "speed_km_per_s": 4.9, "lifetime_ps": 36, "percent_of_heat": 2.0}, {"branch": 1, "at": "q = (3/17, 1/17, 1/17)", "equivalent_wavevectors": 24, "frequency_cm-1": 28, "speed_km_per_s": 2.6, "lifetime_ps": 54, "percent_of_heat": 1.5}, {"branch": 2, "at": "q = (3/17, 1/17, 1/17)", "equivalent_wavevectors": 24, "frequency_cm-1": 28, "speed_km_per_s": 2.6, "lifetime_ps": 51, "percent_of_heat": 1.4}], "heat_capacity_weighted_anharmonic_linewidth_percent_of_frequency": 1.1, "cubic_forces_at_classical_thermal_displacements_percent_of_harmonic": 16, "four_phonon_percent_of_heat_carrying_phonons_scattering": 5, "tunnelling_percent_of_conductivity": 1}, "structure": {"cell": {"a": 6.153}, "sites": [["Ta", "4a", 0, 0, 0], ["Ru", "4c", 0.25, 0.25, 0.25], ["Sb", "4b", 0.5, 0.5, 0.5]], "relaxed_in": "r²SCAN", "starting_structure": "a calculated one from the Materials Project"}, "ground_state": {"method": "r²SCAN", "program": "dft", "energy_above_hull_meV_per_atom": 0, "magnetic_order": "none"}, "notes_on_the_results": {"notes": ["The conductivity would be 6% higher without four-phonon scattering, and 1% lower in the relaxation-time approximation.", "Our own correction for the longest sound waves, which phono3py's mesh samples poorly, gives 7% of the conductivity.", "By the fitted force constants, the lowest optical mode at Γ is 162 cm⁻¹, with 51% of its kinetic energy on Ta and 43% on Sb; and the lowest mode of the waves that double the cell, at L, is 103 cm⁻¹, moving the atoms mostly across the wavevector, with 43% of its kinetic energy on Ta, 29% on Ru and 28% on Sb.", "A separate calculation of its harmonic spectrum, by frozen waves, found no imaginary mode at its own wavevectors.", "The remaining notes are on the crystal's structure and ground state.", "Without spin–orbit coupling, a narrow gap in r²SCAN of a compound of Sb, Te, Hg or Tl can be too wide as well as too narrow."]}, "run_times": {"this_property": ["Drawing of randomly displaced supercells: 1 s on 4 vCPUs (AMD EPYC).", "r²SCAN single point, 76 runs: from 9 s (18 atoms, 18 k-points) to 44 s (27 atoms, 18 k-points) on 4 vCPUs (AMD EPYC), summing to 31 min.", "r²SCAN single point, 6 runs (30 atoms): from 12 s (18 k-points) to 22 s (36 k-points) on 16 vCPUs (AMD EPYC), summing to 1.8 min.", "r²SCAN DFPT permittivity and Born charges with their ground state (3 atoms, 6×6×6 k-mesh, further k-points of its own for the field's response): 7 s on 4 vCPUs (AMD EPYC).", "phono3py and FourPhonon, phonon Boltzmann transport with three-phonon scattering and randomly sampled four-phonon processes, after a fit of force constants to given forces (3 atoms, 4,913 three-phonon q-points): 1.9 min on 16 vCPUs (AMD EPYC).", "Together these used 3.0 vCPU-hours."]}}